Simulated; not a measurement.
{"formula": "C8H12CuN6O6", "space_group": "P-1", "property": "orbital make-up of the electronic states", "method": {"name": "r²SCAN+rVV10, with Löwdin's projections of the states", "program": "our DFT code", "known_error": "In our tests on 61 crystals, our DFT code and VASP agreed within 0.05 eV on a centre and 1 point on a share nine times in ten, but another choice of orbitals often changes a share by 10 to 60% of itself, and typically moves a centre by 0.1 eV, or by 0.3 for an early metal's d and 0.7 for a metal's p."}, "notes": ["Our DFT code projects the states on free atoms' orbitals, made orthogonal by Löwdin's method, and our own script averages over energy, so counts and shares are approximate.", "A shell's centre is the mean energy of the middle 80% of its filled states, over all its element's atoms, and its marks are the means around their 10% and 90% points. Its count includes its share of the bonds, so a formally empty shell has one too.", "Energies are from the valence-band top, and states are counted down to −12 eV. A shell may have gaps between its marks, so its centre is a mean and needn't be a level. Weight in a distant band can pull a mark far out, and the centre too.", "The shares of the highest filled and the lowest empty state are means over any states that are degenerate with them. Those within 0.3 eV can differ, since a flatter band nearby can outweigh that state.", "The rest of the states lies in shells that aren't named, such as most elements' outer s, or in no orbital, as between the atoms. Most metals' empty p shells aren't projected on, so their neighbours' counts and shares take in part of that weight.", "The remaining notes are on the crystal's structure and ground state.", "Without a U, the gap in r²SCAN+rVV10 of a compound with moments on an open d shell can be several times too narrow.", "r²SCAN+rVV10 can choose the wrong magnetic order, or give one to a crystal that really has none."], "caution": "Some of these results are doubtful; see the notes after them.", "values": {"filled_shells": {"Cu 3d": {"electrons_per_atom": 9.3, "centre_eV": -2.3, "lower_mark_eV": -4.5, "upper_mark_eV": -0.7}, "C 2p": {"electrons_per_atom": 2.3, "centre_eV": -5.88, "lower_mark_eV": -9.8, "upper_mark_eV": -2.7}, "O 2p": {"electrons_per_atom": 4.5, "centre_eV": -4.83, "lower_mark_eV": -8.7, "upper_mark_eV": -1.4}, "N 2p": {"electrons_per_atom": 3.5, "centre_eV": -5.0, "lower_mark_eV": -8.8, "upper_mark_eV": -1.7}, "H 1s": {"electrons_per_atom": 0.5, "centre_eV": -6.66, "lower_mark_eV": -10.0, "upper_mark_eV": -3.5}}, "shares_within_0.3_eV_of_the_valence_band_top_percent": {"N 2p": 31, "O 2p": 26, "Cu 3d": 25, "C 2p": 3, "H 1s": 1, "the rest": 14}, "shares_within_0.3_eV_of_the_conduction_band_bottom_percent": {"N 2p": 33, "Cu 3d": 32, "O 2p": 15, "C 2p": 10, "H 1s": 1, "the rest": 9}, "shares_of_the_highest_filled_state_percent": {"N 2p": 33, "Cu 3d": 25, "O 2p": 25, "C 2p": 3, "H 1s": 1, "the rest": 14}, "shares_of_the_lowest_empty_state_percent": {"Cu 3d": 52, "N 2p": 23, "O 2p": 8, "C 2p": 3, "H 1s": 1, "the rest": 12}, "other_spins_edge_below_the_valence_band_top_eV": 0.35, "other_spins_edge_above_the_conduction_band_bottom_eV": 0.11, "top_and_bottom_have_opposite_spins": true}, "structure": {"cell": {"a": 5.032, "b": 6.765, "c": 9.776, "alpha": 75.54, "beta": 82.21, "gamma": 79.06}, "sites": [["Cu", "1a", 0, 0, 0], ["C", "2i", 0.0335, 0.4274, 0.293], ["C", "2i", 0.0546, 0.6271, 0.2095], ["C", "2i", 0.2199, 0.7619, 0.2418], ["C", "2i", 0.4876, 0.8125, 0.4069], ["O", "2i", 0.252, 0.388, 0.9326], ["O", "2i", 0.3534, 0.6779, 0.3552], ["O", "2i", 0.3784, 0.7963, 0.8757], ["N", "2i", 0.008, 0.2634, 0.3597], ["N", "2i", 0.0924, 0.2879, 0.8994], ["N", "2i", 0.2168, 0.9435, 0.1608], ["H", "2i", 0.3315, 0.0368, 0.1852], ["H", "2i", 0.3077, 0.6834, 0.8561], ["H", "2i", 0.3342, 0.9331, 0.4392], ["H", "2i", 0.3649, 0.1195, 0.675], ["H", "2i", 0.4129, 0.2865, 0.5028], ["H", "2i", 0.5041, 0.7284, 0.9484]], "relaxed_in": "r²SCAN+rVV10", "starting_structure": "a measured one from the Crystallography Open Database"}, "ground_state": {"method": "r²SCAN+rVV10", "program": "our DFT code", "energy_above_hull_meV_per_atom": 362, "magnetic_order": "ferromagnetic", "kind_of_order_is_decided_in_this_method": false}, "notes_on_the_results": {"notes": ["What a shell has below the lowest energy that is counted, as in the 2s bands of N, O and F, is left out, so its count can be short. That limit may run through a band here, so the marks and centres of H 1s may depend on it.", "The remaining notes are on the crystal's structure and ground state.", "Its volume ends 5% smaller than in the measured structure from which it began. The calculation leaves out thermal and zero-point expansion.", "The magnetic order is undecided, since the lowest states are too close to rank with confidence.", "The gap depends on the order: in r²SCAN+rVV10 and on the same k-points, another state, with opposed spins and no net moment, has a gap that is 0.07 eV wider."]}, "run_times": {"this_property": ["Our DFT code, r²SCAN+rVV10 single point with density of states (33 atoms, 60 k-points, 594-point k-mesh for the density of states, spin-polarised): 2.1 min on 16 vCPUs (AMD EPYC)."]}}